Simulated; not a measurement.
{"formula": "InZrS2", "space_group": "R-3m", "property": "optical response and colour of a metal", "method": {"name": "r²SCAN+rVV10", "program": "dft", "known_error": "In our tests on 21 metals, its reflectance near 633 nm missed the measured one by 4 percentage points in the median, but by 19 to 28 in copper, TiN and AuAl₂, and in an earlier test by 38 in VN."}, "notes": ["The spectrum is that of independent particles, without local fields or spin–orbit coupling. The free electrons' damping isn't calculated, but taken as 0.1 eV. The transitions between bands are smeared by 0.1 eV, and their lifetimes, which would smooth peaks and dips, are left out.", "A reflectance is a flat surface's at normal incidence, and the colour is that of its mirror reflection in daylight. They and ε are means over polarisations. The film is free-standing and has that mean ε, and the sunlight is AM1.5G. The sphere is far smaller than the wavelength, and a value for a range is a mean over photon energy. The dip is the lowest clear local minimum from 390 to 750 nm, and its place is only rough.", "The lowest plasmon is taken as the first energy at which ε₁ rises through zero with an ε₂ under 2, or under 5 if that zero is sharp. The strongest peak of energy loss can lie far higher."], "structure": {"cell": {"a": 3.564, "c": 26.469}, "sites": [["In", "3a", 0, 0, 0], ["Zr", "3b", 0, 0, 0.5], ["S", "6c", 0, 0, 0.1091]], "relaxed_in": "r²SCAN+rVV10", "starting_structure": "a calculated one from the Alexandria database"}, "values": {"unscreened_plasma_energy_of_free_electrons_eV": 4.36, "least_unscreened_plasma_energy_over_polarisations_eV": 2.2, "polarisation_of_plasmon_and_onset": "across c", "lowest_plasmon_eV": 2.11, "interband_onset_eV": null, "width_of_clear_window_above_plasmon_eV": 0.0, "reflectance_percent": {"450 nm": 45, "550 nm": 30, "633 nm": 44, "650 nm": 48}, "permittivity_at_633_nm": {"ε1": 3.3, "ε2": 3.2}, "dip_in_reflectance": {"wavelength_nm": 570, "reflectance_percent": 28}, "interband_ε2": {"0.5 eV": 15, "0.75 eV": 17, "1 eV": 22, "1.25 eV": 9.7, "1.5 eV": 5.1, "2 eV": 3.2, "3 eV": 6.8, "5 eV": 4.9}, "colour_CIELAB": {"L*": 65, "a*": 11, "b*": -13, "C*": 17}, "sunlight_absorbed_by_an_opaque_piece_percent": 49, "daylight_through_a_10_nm_film_percent": 49, "width_of_hyperbolic_range_eV": 0.81, "absorption_of_a_small_sphere_in_water_um2_per_um3": {"400 to 700 nm": 27, "700 to 1350 nm": 6.9}, "mean_interband_ε2_from_800_to_2500_nm": 14}, "ground_state": {"method": "r²SCAN+rVV10", "program": "dft", "energy_above_hull_meV_per_atom": 43, "magnetic_order": "none"}, "notes_on_the_results": {"notes": ["The free electrons' plasma energy is 4.36 eV (5.1 across c and 2.2 along c). The plasmon is given for light polarised across c, where the crystal conducts best. With the transitions between bands, the lowest plasmon lies at 2.11 eV, where that polarisation's ε₁ rises through zero and ε₂, with the free electrons' part, is 3.3. With such a loss a zero counts only if its width is under a fifth of its energy, and this one's width is 0.35 eV. By axis, the lowest plasmons are: 2.11 eV across c and none under 8 eV (a zero at 0.64 eV is too damped) along c.", "Up to 8 eV, the mean ε₂ of the transitions between bands has local peaks of 22 at 1.0 eV, 11 at 2.6 eV and 9.5 at 6.0 eV. For light polarised across c, the ε₂ of the transitions between bands is already over 1 at 0.3 eV, the lowest energy that is looked at, so no onset is given. It is over 1 at the plasmon, so no clear window, in which it would stay under 1, opens there.", "At 633 nm, by axis, ε is −2.6 + 3.4i across c and 15 + 2.7i along c. Depending on the polarisation, it reflects 49% across c and 35% along c, a contrast of 13 points by the unrounded values.", "Between 0.5 and 5 eV, a small sphere of it in water absorbs with its most prominent peak at 3.32 eV, where its cross-section for each volume is 63 μm² per μm³ and ε is −1.8 + 3.5i for the polarisation that absorbs most. The sphere's plasmon needs ε₁ near −3.5 and a small ε₂.", "From 1.10 eV to 1.91 eV the crystal is hyperbolic: ε₁ is negative for one polarisation and positive for another, and in both larger in size than ε₂. The loss matters least at 1.44 eV, where ε is −14 + 7.7i across c and 7.3 + 3.5i along c. Its lower end is set by the positive ε₁, and just beyond it ε is 5.8 + 5.8i along c. Its upper end is set by the negative ε₁, and just beyond it ε is −3.3 + 3.5i across c."]}, "run_times": {"this_property": ["r²SCAN+rVV10 single point with independent-particle optics (4 atoms, 722 k-points, 361-point k-mesh for the optics, 53 bands, k·p interpolation between the k-points): 28 s on 4 vCPUs (AMD EPYC)."]}}